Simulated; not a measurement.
{"formula": "C4H12N2O13Si6", "space_group": "C2/c", "property": "effective masses", "method": {"name": "r²SCAN+rVV10 without spin–orbit coupling or phonons, as the bare bands' conductivity masses, averaged over each edge's carriers at 300 K", "program": "The DFT code and BoltzTraP2 26.3.1", "known_error": "We have no test on bands as narrow as its holes', whose masses depend strongly on the functional, and whose real carriers often hop as small polarons, while in our tests the electrons' masses of 12 semiconductors were 8% off HSE06's."}, "notes": ["The layers lie in the ab plane.", "A carrier's mass is the harmonic mean over directions.", "The distance to the next band is the least at one k-point, among the states within 0.1 eV of the edge.", "A density-of-states mass gives the effective density of states at 300 K, and can lie under the conductivity mass where a band isn't parabolic.", "Values are capped at 50 mₑ. A heavier mass is only rough, and the interpolation's noise can make it far too light.", "Coordinates of k are in the reciprocal axes of the conventional cell.", "The remaining notes are on the crystal's structure and ground state.", "The gap in r²SCAN+rVV10 is typically 20 to 30% too narrow, by our tests."], "caution": "The crystal's structure or ground state is in some doubt; see the notes after the results.", "values": {"electron_mass_mₑ": 0.67, "electron_masses_by_direction_mₑ": {"normal to the bc plane": 0.61, "along b": 0.66, "along c": 0.76}, "electron_mass_within_layers_mₑ": 0.63, "electron_density_of_states_mass_mₑ": 0.67, "effective_density_of_conduction_states_at_300_K_per_cm3": 1.4e+19, "conduction_bottom_at": "Γ", "distance_to_the_next_conduction_band_eV": 0.0, "hole_mass_mₑ": 13, "hole_masses_by_direction_mₑ": {"along b": 6.7, "at 6° from a": 14, "at 6° from the normal to the ab plane": "over 50"}, "hole_mass_within_layers_mₑ": 9.2, "hole_density_of_states_mass_mₑ": 11, "effective_density_of_valence_states_at_300_K_per_cm3": 9.5e+20, "valence_top_at": "near k = (0, 0.2, 0)", "distance_to_the_next_valence_band_eV": 0.0}, "structure": {"cell": {"a": 13.522, "b": 4.86, "c": 22.15, "beta": 90.47}, "sites": [["N", "8f", 0.1574, 0.1639, 0.0264], ["H", "8f", 0.116, -0.0167, 0.0425], ["H", "8f", 0.1111, 0.104, 0.9371], ["H", "8f", 0.1171, 0.3459, 0.0308], ["H", "8f", 0.2172, 0.4825, 0.4341], ["H", "8f", 0.2135, 0.0988, 0.4609], ["H", "8f", 0.2285, 0.2454, 0.1094], ["Si", "8f", 0.0331, 0.1304, 0.3196], ["Si", "8f", 0.0638, 0.3616, 0.6269], ["Si", "8f", 0.2467, 0.2799, 0.2901], ["C", "8f", 0.1804, 0.1057, 0.9624], ["C", "8f", 0.251, 0.314, 0.9363], ["O", "4e", 0, 0.1634, 0.25], ["O", "8f", 0.0255, 0.1855, 0.8416], ["O", "8f", 0.0363, 0.314, 0.1374], ["O", "8f", 0.0816, 0.3018, 0.5579], ["O", "8f", 0.1469, 0.2268, 0.3278], ["O", "8f", 0.1621, 0.301, 0.6678], ["O", "8f", 0.246, 0.1019, 0.2282]], "relaxed_in": "r²SCAN+rVV10", "starting_structure": "a measured one from the Crystallography Open Database"}, "ground_state": {"method": "r²SCAN+rVV10", "program": "dft", "energy_above_hull_meV_per_atom": 57, "magnetic_order": "none"}, "notes_on_the_results": {"notes": ["Holes, whose edge lies at a point near k = (0, 0.2, 0): 6.65 mₑ along b, 14.5 at 6° from a and 71 at 6° from the normal to the ab plane, with a harmonic mean of 12.9. Within the layers the mass runs from 6.65 mₑ along b to 14.7 along a, with a harmonic mean of 9.15. Their density-of-states mass, with all bands and valleys, is 11.3 mₑ. At the edge's own wavevector, the next band lies 0.03 eV lower. Among the states within 0.1 eV of the edge, that vertical distance falls to zero.", "The remaining notes are on the crystal's structure and ground state.", "The crystal's relaxation moved far from the starting structure."]}, "run_times": {"this_property": ["r²SCAN+rVV10 single point with band energies, 7 runs (74 atoms, 15 k-points): from 10 s (bands at 1 k-point) to 3.1 min (bands at 320 k-points) on 16 vCPUs (AMD EPYC), summing to 7.8 min.", "BoltzTraP2, band interpolation and Boltzmann transport (74 atoms, 10 bands, 395 irreducible k-points): 16 s on 4 vCPUs (AMD EPYC).", "Together these used 2.1 vCPU-hours."]}}